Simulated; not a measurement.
{"property": "adsorption energy", "adsorbate": "SiBr4", "adsorbate_name": "silicon tetrabromide", "adsorbate_formula": "Br4Si", "surface": "bare RuAl(110)", "series": ["Adsorption of the compounds SiX4 on bare RuAl(110), changing the ligands", "Adsorption of SiBr4 on bare silicides and aluminides, changing the compound"], "definition": "The energy of the slab with one adsorbate, less those of the relaxed clean slab and the free adsorbate, so that a negative one means binding. It has no zero-point, thermal or spin–orbit term.", "method": "Plane-wave PAW DFT, with a dipole correction and Gaussian smearing of 0.2 eV, extrapolated to none. r²SCAN+rVV10 relaxed the slabs at a cutoff of 570 eV with a shifted 2×2 mesh, and their energies are single points with a Γ-centred 3×3 mesh. rev-vdW-DF2 and vdW-DF2 each relaxed the lowest structure and its references again, with no search of its own (so a looser form may be lower in it) and with the slab scaled to its own lattice, at 510 eV (570 for vdW-DF2). The free adsorbate is in a box, at Γ with 0.01 eV of smearing. The DFT code's cutoffs are the middle of a smooth edge, and its single points have its search for lower electronic states. The slab's runs have no spin, though r²SCAN+rVV10 would lower the clean one's free energy at this smearing by 0.04 eV by making it magnetic, which is probably an artefact.", "slab": "The slab was cut from the bulk crystal, with 4 atomic layers. The lowest 2 are held at the bulk's places. Its cell has 32 Ru and 32 Al, and one adsorbate on one side, which is 1.00 per nm².", "search": "The learned potential PET-MAD with D3 and another learned potential proposed poses from 208 starts and 48 further moves. DFT took a few steps in 12 trials, and went on to relax 5. The search was for the whole molecule, and didn't look for its reactions, whose products may lie much lower. Starts were put in contact, so a barrier may lie between the gas and a structure here.", "known_errors": "Against 16 measured energies of NH₃ and small organic molecules on Cu, Ag, Au and Pt, r²SCAN+rVV10 failed our check. It missed them by 0.22 eV on average (31% of their mean), always binding too strongly, and changes between like cases by 0.22 eV (42%). The other methods' errors in the energies were 11% in rev-vdW-DF2, 34% in vdW-DF2 and 55% in RPBE (4 cases). None of those adsorbates had Br or Si. Against the RPA on its own structures, on Cu, Ru, Mo and TiN, r²SCAN+rVV10 bound molecules more strongly by 0.42 eV on average (44%, in 38 cases), and atoms and radicals by 0.45 eV (12%, in 17). rev-vdW-DF2 did so by 21% and 13%. In 70 random cases, two searches that were at least as thorough as this one differed by over 0.05 eV in five (by up to 1.2 eV, or about 50%), and in a sixth only one of them found a minimum with the molecule whole. So a lower structure is missed in a few per cent or more. In 25 cases, 1.3 to 2 times the area moved the energy by 0.02 eV on average (1%), and 0.19 at most. On ten metallic faces two more held layers moved CO's and O's energies by 0.06 eV on average (2%), and by 0.13 at most.", "adsorption_energy_eV": {"r²SCAN+rVV10": -1.26, "rev-vdW-DF2": -1.15, "vdW-DF2": -0.69}, "agreement": "The 3 functionals agree on the sign. They span 0.57 eV, or 45% of r²SCAN+rVV10's value.", "lower_product_from_another_start": {"about": "So in r²SCAN+rVV10 the whole adsorbate is at best metastable. The barrier to this wasn't calculated and may be high, and other products may lie lower.", "binding": "It is split into BrSi (bonded to the surface's Ru), 2 × Br (bonded to the surface's Al and Ru) and Br (bonded to the surface's Ru). Within the adsorbate 3 Br–Si bonds opened.", "energy_from_the_same_zero_eV": {"r²SCAN+rVV10": -5.27, "rev-vdW-DF2": -4.83, "vdW-DF2": -3.31}}, "log10_of_the_desorption_rate_per_s": {"about": "Only an estimate, which takes the binding energy for the barrier. Its prefactor of 1e16 per second is assumed, and could be off by two or three powers of ten. Each 0.1 eV of error in the energy is about another, and r²SCAN+rVV10 mostly binds too strongly, so the true rate is probably higher, and may lie outside the range. A reaction may come first.", "150 °C": {"r²SCAN+rVV10": 1, "range_over_the_functionals": [1, 8]}, "300 °C": {"r²SCAN+rVV10": 5, "range_over_the_functionals": [5, 10]}}, "in_r²SCAN+rVV10": {"geometry": {"about": "A bond here is a distance within 0.4 Å of the sum of two covalent radii, or 0.3 Å with H.", "binding": "2 of its Br are each bonded to 1 Ru of the surface.", "bonds_to_the_surface": {"adsorbate Br (which had bonds to 1 Si) to surface Ru": {"ang": [2.65, 2.65], "bond_index_ICOBI": [0.2, 0.2]}}, "height_of_its_lowest_Br_over_the_outermost_Al_and_Ru_ang": 2.73, "its_most_changed_bonds_free_and_adsorbed_ang": {"Br–Si": [[2.194, 2.241], [2.194, 2.241], [2.194, 2.199], [2.194, 2.197]]}, "largest_move_in_the_slab_but_for_H_ang": {"Ru": 0.11}, "shortest_distance_to_its_periodic_images_ang": 6.79}, "parts_of_the_energy_eV": {"straining_the_slab": 0.09, "straining_the_adsorbate": 0.04, "joining_the_two_in_those_shapes": -1.39}, "rVV10's_term_within_the_whole_eV": -0.55, "bader_charges_e": {"net_on_the_adsorbate's_atoms": -0.05, "at_its_closest_bonds_before_and_after": {"adsorbate Br (which had bonds to 1 Si)": [-0.68, -0.64], "surface Ru": [-1.84, -1.75]}}, "dipole_of_the_free_adsorbate_debye": 0.01, "work_function_clean_and_covered_eV": [4.82, 4.08], "d_band_centre_of_the_clean_site_from_the_fermi_level_eV": {"Ru": -0.92}, "vibrations": {"about": "Harmonic and unscaled. The slab is fixed but for atoms bonded to the adsorbate (unless 6.5 or more times as heavy as their partner), so some modes are partly the slab's. The zero-point change is with all of it fixed. The adsorbed list has only modes with over 12% of their kinetic energy on the adsorbate. Modes against the surface are rough, and those under 100 cm⁻¹ aren't listed.", "free_per_cm": [489, 486, 486, 244, 134, 134, 134], "adsorbed_per_cm": [481, 448, 422, 212, 158, 131, 123, 119], "change_of_zero_point_energy_on_adsorption_eV": 0.01}, "other_relaxed_structures": [{"binding": "2 of its Br are each bonded to 1 Ru of the surface.", "closest_bonds": ["adsorbate Br (which had bonds to 1 Si) to surface Ru, 2.65 Å", "adsorbate Br (which had bonds to 1 Si) to surface Ru, 2.65 Å"], "energy_from_the_same_zero_eV": -1.14}], "structure": {"about": "In Å, from the slab's nearest atom, with z along the outward normal.", "cell_ang": [[11.907, 0.0, 0.0], [-5.954, 8.42, 0.0], [0.0, 0.0, 27.0]], "adsorbate": ["Si -1.53 0.85 3.60", "Br -3.34 -0.03 2.63", "Br -1.52 3.03 3.27", "Br -1.53 0.37 5.75", "Br 0.28 -0.05 2.63"], "nearest_atoms_of_the_slab": ["Ru 0.00 0.00 0.00", "Ru -3.07 0.01 0.00", "Al -1.53 2.08 -0.15", "Al 1.45 -2.13 -0.12", "Al -4.52 -2.12 -0.12", "Al -4.53 2.13 -0.12", "Al 1.46 2.12 -0.13", "Ru 2.95 0.00 -0.11", "Ru -6.02 0.00 -0.11", "Ru -0.06 4.21 -0.10", "Al -1.54 -2.08 -0.13", "Ru -3.01 4.21 -0.11"]}}, "as_the_other_functionals_relaxed_it": {"rev-vdW-DF2": {"lattice_longer_by_percent": 0.5, "bond_from_its_Br_to_Ru_ang": 2.64}, "vdW-DF2": {"lattice_longer_by_percent": 2.7, "bond_from_its_Br_to_Ru_ang": 2.93}}, "orbital_levels_from_the_vacuum_eV": {"about": "An empty level within 1.2 eV of the vacuum is left out.", "r²SCAN+rVV10": {"free_adsorbate": {"highest_filled": -7.7, "lowest_empty": -2.33}}}, "runs_below": "They are those on the slab with its adsorbate, and any that ran out of memory. The references' had like inputs, and are left out with their warnings. The first steps were stopped after six on purpose, which the DFT code can call a failure.", "run_times": ["relaxations with a learned potential, and not DFT (69 atoms): 11 s on one shared H100.", "search for poses with the learned potential PET-MAD-S 1.6.0 and D3 (69 atoms): 421 s on 16 vCPUs (Intel Xeon).", "r²SCAN+rVV10 first steps from several poses in the DFT code, 4 runs (69 atoms): 215 to 720 s each on 8 vCPUs (AMD EPYC, Intel Xeon).", "r²SCAN+rVV10 relaxation, 3 runs (69 atoms): 77 to 181 s each on 8 vCPUs (AMD EPYC, Intel Xeon).", "r²SCAN+rVV10 forces at displaced structures, for vibrations, in the DFT code (69 atoms): 2,017 s on 8 vCPUs (Intel Xeon).", "r²SCAN+rVV10 single point, 3 runs (69 atoms): 352 to 661 s each on 8 vCPUs (AMD EPYC, Intel Xeon).", "rev-vdW-DF2 relaxation, 2 runs (69 atoms): 93 to 105 s each on 8 vCPUs (AMD EPYC).", "rev-vdW-DF2 single point, 2 runs (69 atoms): 52 to 80 s each on 8 vCPUs (AMD EPYC).", "vdW-DF2 relaxation, 2 runs (69 atoms): 131 to 136 s each on 8 vCPUs (AMD EPYC).", "vdW-DF2 single point, 2 runs (69 atoms): 60 to 213 s each on 8 vCPUs (AMD EPYC, Intel Xeon)."]}